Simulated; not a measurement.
{"formula": "Ti2PdAl8", "space_group": "P4/mmm", "property": "plasma frequency and Fermi velocity", "method": {"name": "r²SCAN", "program": "The DFT code and BoltzTraP2 26.3.1", "known_error": "In our tests on 28 metals, its plasma frequencies missed the measured ones by 13% in the median and were mostly too high, most of all in the magnets Fe and FeSn, at 1.7 and 2.6 times the measured."}, "notes": ["BoltzTraP2 interpolated the bands from 765 irreducible k-points. The sums over the Fermi surface are at 300 K, without spin–orbit coupling. The plasma frequency is Drude's, unscreened. All electrons are taken to have one mean free path λ, which isn't calculated. Correlations that make electrons heavier are left out."], "values": {"plasma_frequency_eV": 3.81, "rms_fermi_velocity_1e5_m_per_s": 4.18, "resistivity_times_mean_free_path_1e-16_ohm_m2": 15.5, "lowest_plasma_frequency_eV": 2.71, "highest_plasma_frequency_eV": 4.26, "resistivity_times_mean_free_path_along_best_axis_1e-16_ohm_m2": 13.1, "resistivity_times_mean_free_path_along_worst_axis_1e-16_ohm_m2": 24.7}, "structure": {"cell": {"a": 4.067, "c": 10.622}, "sites": [["Ti", "2g", 0, 0, 0.3211], ["Pd", "1a", 0, 0, 0], ["Al", "2e", 0, 0.5, 0.5], ["Al", "2h", 0.5, 0.5, 0.3143], ["Al", "4i", 0, 0.5, 0.1379]], "relaxed_in": "r²SCAN", "starting_structure": "a calculated one from the Alexandria database"}, "ground_state": {"method": "r²SCAN", "program": "dft", "energy_above_hull_meV_per_atom": 59, "magnetic_order": "none"}, "notes_on_the_results": {"notes": ["The plasma frequency is 4.26 eV in the ab plane and 2.71 along c, with a root mean square of 3.81. On their own k-mesh, these sums have 0.51 states per eV and atom at the Fermi level.", "The resistivity times λ is 13.1 × 10⁻¹⁶ Ω m² in the ab plane and 24.7 along c, with a harmonic mean of 15.5."]}, "run_times": {"this_property": ["r²SCAN single point with band energies (11 atoms, 256 k-points, bands at 50 k-points): 11 s on 4 vCPUs (AMD EPYC).", "r²SCAN single point with band energies, 6 runs (11 atoms, 256 k-points): from 7 s (bands at 126 k-points) to 14 s (bands at 765 k-points) on 16 vCPUs (AMD EPYC), summing to 54 s.", "BoltzTraP2, band interpolation and Boltzmann transport, 4 runs (11 atoms, 6 bands): from 5 s (50 irreducible k-points) to 7 s (765 irreducible k-points) on 4 vCPUs (AMD EPYC), summing to 22 s.", "Together these used 17 vCPU-minutes."]}}